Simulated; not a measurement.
{"formula": "Lu3Al5O12", "space_group": "Ia-3d", "property": "point defect", "of": {"defect": "interstitial H"}, "method": {"name": "r²SCAN supercell at one k-point, searched from several starting structures in PBEsol, corrected for its size, and set against HSE06's band edges", "program": "VASP 6.6.1, with our DFT code for the band edges and the permittivity, and pydefect 0.10.1 for the correction", "known_error": "Hydrogen's levels were 0.07 eV from measured ones on average in eight semiconductors, though in wide gaps it came out deep where a shallow state is also seen; formation energies were 0.5 eV off for Schottky and Frenkel pairs, nearly all in halides, and a like calculation of neutral oxygen vacancies was 0.8 eV off."}, "notes": ["Charges from +1 to −1 were calculated, in a supercell of 80 atoms whose images lie 10.3 Å apart. There, at one mean-value k-point, away from Γ, VASP relaxed eleven defect structures with PBEsol, and then, with r²SCAN, the best at each charge that the defect held. A relaxation stops, often at its first step in the second functional, once it is predicted to gain under 4 meV more in the first or 8 meV in the second, and that gain is counted. One that runs out of steps may have up to 50 meV left. The size correction (after Kumagai and Oba) uses a static permittivity of 11.7.", "Only its likeliest places were calculated, so a lower one may have been missed. Only the nearest neighbours are listed, so longer bonds may be left out. HSE06 often makes so wide a gap too narrow, by a few tenths of an eV or, in the widest, by over 2 eV, so levels may lie further from one edge or both than is given, and one just inside the true gap may be missed. The edges' error also passes into the formation energies of charged states, and of those with a shallow or localised carrier.", "The remaining notes are on the crystal's structure and ground state.", "The gap in r²SCAN is typically 20 to 30% too narrow, by our tests."], "structure": {"cell": {"a": 11.898}, "sites": [["Lu", "24c", 0.125, 0, 0.25], ["Al", "16a", 0, 0, 0], ["Al", "24d", 0.375, 0, 0.25], ["O", "96h", 0.0298, 0.0522, 0.6495]], "relaxed_in": "r²SCAN", "starting_structure": "a calculated one from the Materials Project"}, "values": {"host_band_gap_eV": 6.64, "stable_charges": [1, -1], "transition_levels": [{"charges": "+1/-1", "above_valence_band_eV": 4.39, "below_conduction_band_eV": 2.25}], "formation_energy_with_fermi_level_at_valence_band_top_eV": {"+1": -1.9, "-1": 6.88}, "formation_energy_with_fermi_level_in_mid_gap_eV": 1.42, "growth_for_these_energies": {"favours_the_defect": "most", "chemical_potentials_from_elements_at_0_K_eV": {"H": -0.71}, "in_equilibrium_with": ["H₂ gas at 1000 K and 1 bar"]}}, "ground_state": {"method": "r²SCAN", "program": "our DFT code", "energy_above_hull_meV_per_atom": 0, "magnetic_order": "none"}, "notes_on_the_results": {"notes": ["Aligned by the mean electrostatic potential, HSE06's valence-band top lies 1.00 eV below r²SCAN's, and its conduction-band bottom 0.35 eV above r²SCAN's, whose gap is 5.29 eV with the supercell's settings. Unless it is said below, a deep level stays put while those edges move, so its depth changes by that edge's shift.", "The level (+1/−1) takes more than one electron at once (negative U), and there the charge 0 lies 1.33 eV higher.", "At a charge of +1, it has 1 O at 1.07 Å. At a charge of −1, it has 3 Lu at 1.96 Å and 6 O at 2.17 Å.", "With the Fermi level at the valence-band top, the formation energy is 3.82 eV at a charge of 0. By these runs that charge is never stable.", "H₂ is taken as no richer than at 1000 K and 1 bar, and all else is at 0 K. Steam and hydrogen's other gaseous compounds are counted only as solids at 0 K, so in a crystal that hydrogen reduces easily the true formation energy is higher. With the Fermi level less than 1.90 eV above the valence-band top its energy is below zero, so it would form until it had pushed the Fermi level back."]}, "run_times": {"this_property": ["Our DFT code, r²SCAN single point (80 atoms, 3×3×3 k-mesh): 28 s on 4 vCPUs (Intel Xeon 6975P-C).", "Our DFT code, HSE06 single point (80 atoms, 2×2×2 k-mesh): 4.0 min on 16 vCPUs (Intel Xeon).", "Our DFT code, r²SCAN single point with band energies (80 atoms, 3×3×3 k-mesh, bands at 4 k-points): 29 s on 4 vCPUs (AMD EPYC).", "Our DFT code, r²SCAN DFPT Γ-point phonons, permittivity and Born charges with their ground state (80 atoms, 3×3×3 k-mesh, further k-points of its own for the field's response): 3.8 min on 16 vCPUs (AMD EPYC).", "pydefect, finite-size charge corrections, 11 runs: 2 to 4 s each on 4 vCPUs (AMD EPYC), summing to 32 s.", "Its runs, timed or not, include those on the perfect crystal, and any on an element, but not those behind its hull of competing phases."]}}